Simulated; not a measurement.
{"formula": "Ba2GeO4", "space_group": "P2_1/c", "property": "effective masses", "method": {"name": "r²SCAN without spin–orbit coupling or phonons, as the bare bands' conductivity masses, averaged over each edge's carriers at 300 K", "program": "The DFT code and BoltzTraP2 26.3.1", "known_error": "We have no test on bands as narrow as its holes', whose masses depend strongly on the functional, and whose real carriers often hop as small polarons, while in our tests the electrons' masses of 12 semiconductors were 8% off HSE06's."}, "notes": ["A carrier's mass is the harmonic mean over directions.", "The distance to the next band is the least at one k-point, among the states within 0.1 eV of the edge.", "Coordinates of k are in the reciprocal axes of the conventional cell.", "The remaining notes are on the crystal's structure and ground state.", "The gap in r²SCAN is typically 20 to 30% too narrow, by our tests."], "values": {"electron_mass_mₑ": 0.42, "electron_masses_by_direction_mₑ": {"at 31° from the normal to the ab plane": 0.39, "at 31° from a": 0.44, "along b": 0.45}, "electron_density_of_states_mass_mₑ": 0.41, "effective_density_of_conduction_states_at_300_K_per_cm3": 6.7e+18, "conduction_bottom_at": "Γ", "distance_to_the_next_conduction_band_eV": 0.57, "hole_mass_mₑ": 4.7, "hole_masses_by_direction_mₑ": {"along b": 2.8, "at 25° from the normal to the bc plane": 4.3, "at 25° from c": 21}, "hole_density_of_states_mass_mₑ": 5.4, "effective_density_of_valence_states_at_300_K_per_cm3": 3.1e+20, "valence_top_at": "zone-boundary point k = (0.5, 0, 0)", "distance_to_the_next_valence_band_eV": 0.0}, "structure": {"cell": {"a": 6.01, "b": 7.61, "c": 11.832, "beta": 118.13}, "sites": [["Ba", "4e", 0.0355, -0.0012, 0.3028], ["Ba", "4e", 0.3192, 0.658, 0.5793], ["Ge", "4e", 0.336, 0.2209, 0.5805], ["O", "4e", 0.1459, 0.1805, 0.1399], ["O", "4e", 0.231, 0.1826, 0.9269], ["O", "4e", 0.299, 0.5074, 0.073], ["O", "4e", 0.3457, 0.7222, 0.3249]], "relaxed_in": "r²SCAN", "starting_structure": "a calculated one from the Alexandria database"}, "ground_state": {"method": "r²SCAN", "program": "dft", "energy_above_hull_meV_per_atom": 0, "magnetic_order": "none"}, "run_times": {"this_property": ["r²SCAN single point with band energies, 6 runs (28 atoms, 24 k-points): from 12 s (bands at 40 k-points) to 45 s (bands at 320 k-points) on 16 vCPUs (AMD EPYC), summing to 3.0 min.", "BoltzTraP2, band interpolation and Boltzmann transport (28 atoms, 15 bands, 524 irreducible k-points): 22 s on 4 vCPUs (Intel Xeon).", "Together these used 50 vCPU-minutes."]}}